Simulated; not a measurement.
{"formula": "La3GdO4Br4", "space_group": "P4mm", "property": "band gap", "method": {"name": "HSE06, without phonons or spin–orbit coupling", "program": "dft", "known_error": "In our tests on crystals other than halides to which it gave 4 to 6 eV, HSE06 missed 14 measured band gaps by 0.4 eV on average, nearly always too narrow, and 28 edges of absorption by as much, either way."}, "notes": ["Whether the gap is direct is judged in the zone of the magnetic cell, which is twice as large as the crystal's primitive cell and folds its bands.", "HSE06 with spin–orbit coupling isn't set up here for magnets.", "The remaining notes are on the crystal's structure and ground state.", "r²SCAN can choose the wrong magnetic order, or give one to a crystal that really has none."], "values": {"band_gap_eV": 5.36, "gap_type": "direct", "least_direct_gap_eV": 5.36, "band_gap_with_spin_orbit_eV": null}, "structure": {"cell": {"a": 4.063, "c": 15.961}, "sites": [["La", "1a", 0, 0, 0], ["La", "1a", 0, 0, 0.4912], ["La", "1b", 0.5, 0.5, 0.6459], ["Gd", "1b", 0.5, 0.5, 0.1456], ["O", "2c", 0.5, 0, 0.0772], ["O", "2c", 0.5, 0, 0.5691], ["Br", "1a", 0, 0, 0.2439], ["Br", "1a", 0, 0, 0.7467], ["Br", "1b", 0.5, 0.5, 0.3932], ["Br", "1b", 0.5, 0.5, 0.9015]], "relaxed_in": "r²SCAN", "starting_structure": "a calculated one from the Materials Project"}, "ground_state": {"method": "r²SCAN", "program": "dft", "energy_above_hull_meV_per_atom": 13, "band_gap_eV": 4.12, "magnetic_order": "antiferromagnetic"}, "run_times": {"this_property": ["HSE06 single point with band energies (24 atoms, 16 k-points, bands at 6 k-points, spin-polarised): 80 s on 16 vCPUs (Intel Xeon)."]}}